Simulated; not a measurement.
{"formula": "Y8SbTe4Se3", "space_group": "R-3m", "property": "relaxed structure and formation energy", "method": {"name": "r²SCAN+rVV10", "program": "dft"}, "notes": ["A learned potential took the relaxation's first steps, and DFT finished it. No distortion of lower symmetry was looked for, except any that an order of spins or orbitals brings, so the crystal may be unstable against one.", "The values with spin–orbit coupling rest on a further run, with no atom moved. All the others leave it out.", "The hull is built from a list of measured and predicted phases of these elements, in the same method. Most of those were relaxed by a learned potential and then loosely by DFT, which in a few left the potential's cell as it was.", "In our tests the cohesive energies of 22 transition metals missed by 0.4 eV per atom on average, and a compound carries its elements' errors in proportion.", "The states at the Fermi level are averaged over about 0.1 eV.", "A label such as Y1 counts that element's sites, in the structure's order.", "Our list of phases has no other structure of this formula, so none was compared."], "structure": {"cell": {"a": 8.442, "c": 21.067}, "sites": [["Y", "6c", 0, 0, 0.2618], ["Y", "18h", 0.161, 0.839, 0.5928], ["Sb", "3a", 0, 0, 0], ["Te", "3b", 0, 0, 0.5], ["Te", "9d", 0.5, 0, 0.5], ["Se", "9e", 0.5, 0, 0]], "relaxed_in": "r²SCAN+rVV10", "before_relaxation": {"source": "a calculated one from the Alexandria database", "space_group": "R-3m", "cell": {"a": 8.501, "c": 21.146}, "sites": [["Y", "6c", 0, 0, 0.2617], ["Y", "18h", 0.1605, 0.8395, 0.5926], ["Sb", "3a", 0, 0, 0], ["Te", "3b", 0, 0, 0.5], ["Te", "9d", 0.5, 0, 0.5], ["Se", "9e", 0.5, 0, 0]]}}, "values": {"formation_energy_eV_per_atom": -1.729, "energy_above_hull_meV_per_atom": 40, "cohesive_energy_eV_per_atom": 5.21, "band_gap_eV": 0.0, "states_at_fermi_level_per_eV_per_atom": 0.43, "unenhanced_sommerfeld_coefficient_mJ_per_K2_per_mol_of_atoms": 1.01, "density_g_per_cm3": 6.05, "volume_Å3_per_atom": 27.09, "magnetic_order": "none", "formation_energy_with_spin_orbit_eV_per_atom": -1.724, "band_gap_with_spin_orbit_eV": 0.0, "states_at_fermi_level_with_spin_orbit_per_eV_per_atom": 0.43, "dimensions_of_bonding": 3, "is_polar": false, "nearest_neighbours_Å": {"Y–Se": 2.86, "Y–Sb": 2.96, "Y–Te": 3.06}, "neighbours": {"Y1": "3 Se at 2.87 Å and 3 Te at 3.16 Å [YSe₃Te₃ octahedron, angles 84 to 95°]", "Y2": "2 Se at 2.86 Å, 1 Sb at 2.96 Å and 3 Te (1 at 3.06 and 2 at 3.16 Å)", "Sb": "6 Y at 2.96 Å [octahedron, angles 85 to 95°]", "Te1": "6 Y at 3.06 Å", "Te2": "6 Y at 3.16 Å", "Se": "6 Y (4 at 2.86 and 2 at 2.87 Å)"}, "shortest_distances_of_other_pairs_Å": {"Y–Y": 3.86}, "lowest_mixture_of_other_formulas": [{"formula": "Y2TeSe", "space_group": "P6_3/mmc", "share_of_atoms": 0.75, "formation_energy_eV_per_atom": -1.85, "structure_is_by_analogy": true}, {"formula": "Y2SbTe", "space_group": "R-3m", "share_of_atoms": 0.25, "formation_energy_eV_per_atom": -1.527, "structure_is_by_analogy": true}], "energy_above_that_mixture_meV_per_atom": 40}, "notes_on_the_results": {"notes": ["Through its 3 Te and 3 Se, Y1 shares edges with 12 Y, and corners with 6 Y (Y–Se/Te–Y 180°). Through its 3 Te and 2 Se, Y2 shares edges with 8 Y, and corners with 9 Y (Y–Se/Te–Y 87 to 180°). That count leaves out Sb.", "The formation energy is relative to hcp Y (ferromagnetic in r²SCAN+rVV10, unlike the real metal; the moments lower that metal by about 40 meV per Y atom), rhombohedral Sb, trigonal Te and trigonal Se.", "No lower state came from starting with parallel spins."], "on_the_method": {"known_error": "On compounds with a large volume per atom in our tests, it missed measured formation enthalpies by 0.06 eV per atom and volumes by 1.7% on average. Its competing phases and elements may have used any of our builds. Put on one zero, their energies agreed within 0.13 meV per atom in nine of ten, but about one magnetic run in fifty ended in another state."}}, "run_times": {"relaxation_and_ground_state": ["The learned potential PET-MAD, first guess at the structure, which DFT may not use (16 atoms): 24 s on 4 vCPUs (Intel Xeon).", "r²SCAN+rVV10 single point, 2 runs (16 atoms): 19 s (3×3×3 k-mesh, spin-polarised) and 20 s (108 k-points, light settings) on 4 vCPUs (AMD EPYC).", "r²SCAN+rVV10 single point, 3 runs (16 atoms): from 8 s (108 k-points, spin-polarised, light settings) to 18 s (8×8×8 k-mesh) on 16 vCPUs (AMD EPYC), summing to 39 s.", "r²SCAN+rVV10 relaxation (16 atoms, 108 k-points, 4 steps): 12 s on 16 vCPUs (AMD EPYC).", "r²SCAN+rVV10 single point with band energies (16 atoms, 5×5×5 k-mesh, bands at 65 k-points): 18 s on 16 vCPUs (AMD EPYC).", "r²SCAN+rVV10 single point with density of states (16 atoms, 50 k-points, 400-point k-mesh for the density of states): 12 s on 16 vCPUs (AMD EPYC).", "r²SCAN+rVV10+SOC single point with density of states (16 atoms, 50 k-points, 400-point k-mesh for the density of states): 36 s on 16 vCPUs (AMD EPYC).", "Together these used 35 vCPU-minutes."]}}